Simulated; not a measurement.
{"formula": "Li2PdO2", "space_group": "Immm", "property": "band gap", "method": {"name": "HSE06, without phonons or spin–orbit coupling, but for the values that name the coupling", "program": "dft", "known_error": "We have no test on such crystals, and in our tests on nine compounds of Pd, Pt or Ir without moments, none an oxide, fluoride or chloride, HSE06 missed the measured gap by 0.3 eV on average, either way."}, "notes": ["If this gap lies between the filled and the empty d levels of Pd, excitations within that shell can absorb light far below it.", "HSE06's band edges were sought on its k-mesh, at points where the ground state's bands lie at or near their edges, and where its own levels pointed to a narrower gap. So a place that symmetry doesn't fix is usually taken from those bands, and is only rough.", "Coordinates of k are in the reciprocal axes of the conventional cell."], "values": {"band_gap_eV": 3.2, "gap_type": "indirect", "valence_top_at": "zone-boundary point k = (0.5, 0.5, 0)", "conduction_bottom_at": "near k = (0.29, 0.01, 1)", "least_direct_gap_eV": 3.73, "least_direct_gap_at": "near k = (0.29, 0.01, 1)", "band_gap_with_spin_orbit_eV": 3.2}, "structure": {"cell": {"a": 2.991, "b": 3.743, "c": 9.203}, "sites": [["Li", "4i", 0, 0, 0.2992], ["Pd", "2a", 0, 0, 0], ["O", "4j", 0.5, 0, 0.1509]], "relaxed_in": "r²SCAN", "starting_structure": "a measured one from the Crystallography Open Database"}, "ground_state": {"method": "r²SCAN", "program": "dft", "energy_above_hull_meV_per_atom": 0, "band_gap_eV": 1.61, "magnetic_order": "none"}, "notes_on_the_results": {"notes": ["Spin–orbit coupling doesn't change the gap in r²SCAN on this structure, and so is taken not to change HSE06's."]}, "run_times": {"this_property": ["HSE06 single point with band energies (5 atoms, 243 k-points, bands at 9 k-points): 8 s on 16 vCPUs (AMD EPYC).", "r²SCAN+SOC single point with band energies (5 atoms, 200 k-points, with a search for the band edges over many further k-points): 10 s on 4 vCPUs (AMD EPYC).", "Together these used 2.8 vCPU-minutes.", "Of these, the runs added for a study of the band edges with spin–orbit coupling (methods run: r²SCAN+SOC) used 40 vCPU-seconds.", "A calculation may also rest on runs that weren't added for it."]}}